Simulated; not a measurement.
{"step": "RuCl2(CO)3* → RuCl2(CO)2* + CO*", "covered_by": "Ru*, 16 in the cell, or 16.5 a nm²", "face": "CsCl-type RuSi(110)", "about": "Part of a network of reactions for the thermal atomic layer deposition of RuSi on itself. The slab was cut from the crystal at rev-vdW-DF2's lattice (a = 2.931 Å), and is 6.3 Å thick, with its lowest 50% of atoms held and Ru and Si outermost. In rev-vdW-DF2 it had the lowest surface energy of 8 endings of 5 low-index faces that aren't polar, each in its smallest cell, at chemical potentials midway between those of the film's equilibria with its two neighbouring solids. In rev-vdW-DF2's tests of this slab with Cl, CO and an adatom, a finer k-mesh than the energies' moved an energy of adsorption by up to 0.03 eV (1.5%), a wider cell (where the site was the same) by 0.02 eV (1.1%), and more held layers by 0.04 eV (2.2%), where the percentages are of those energies' mean size. The film is taken to be this form of the crystal, though it may grow in another, or be amorphous.", "method": "Plane-wave PAW DFT in our DFT code. rev-vdW-DF2 made the structures and vibrations, from starts that learned potentials proposed, and r²SCAN+rVV10, optB88-vdW and RPBE are single points on those structures. optB88-vdW is close kin to rev-vdW-DF2, so their agreement shows little. RPBE has no dispersion, so it binds large fragments too weakly, to the slab and to each other. A star marks what is adsorbed. Energies are electronic, with no zero-point energy unless they say so. PET-MAD ran with D3 dispersion. The slab is Ru32Si32, with its lowest 32 atoms held, in a cell of 0.97 nm² by 27.5 Å, with a dipole correction. Its k-mesh is 2×2 shifted for structures and 3×3 for energies, which are extrapolated from a Gaussian smearing of 0.2 eV. Each energy had a search for lower electronic states. rev-vdW-DF2's also tested for a magnet, and the other methods have spin only where it found one. But r²SCAN+rVV10, which favours magnets, was tried with spin on this layer in any case. In a bond or a structure the slab's atoms are marked (s) and the layer's (l), and z is from the slab's highest atom under the layer alone. Atoms count as bonded within 1.22 times the sum of their covalent radii plus 0.1 Å, and hollows of different stacking aren't told apart. Wavenumbers are with the slab held still, so by the reduced mass the stretch of a bond to one of its atoms is too low, by up to about half where that atom is much the lighter. The layer is held still too, so the stretch of a heavy atom's bond to one of its light atoms can be several times too low. The layer serves as the surface. Its atoms stay near their places in the lowest arrangement found in which all touch the slab, and none of the slab's moves by over about 1.8 Å. Each energy is taken against that layer alone. Whatever the equation names is added to the whole layer. Whether such a layer would form, or last at a process's temperature, isn't tested here. Each reactant and product is at its lowest found, in a cell of its own with the whole layer.", "the_layer_alone_in_rev-vdW-DF2": {"copies_by_their_bonds": {"Ru to 2 Ru and 2 Si": 8, "Ru to 2 Ru": 8}, "contacts_of_bonding_length_between_copies": {"Ru–Ru": 44}}, "search": "The learned potential PET-MAD began 18 scans and 40 guesses with the bonds half made, and refined the lowest. DFT tried 3 of its lowest paths, and a lower one may exist. Moves between sites are taken to be faster than the step.", "known_errors": ["Against 15 barriers of small molecules on Ru, Rh, Ir and NiAl, derived from measurements (three are those of functionals that match molecular beams, one of them RPBE), the mean absolute error was 0.41 eV (46% of the mean size) in rev-vdW-DF2, 0.50 (55%) in r²SCAN+rVV10, 0.35 (39%) in optB88-vdW and 0.16 (18%) in RPBE. On average rev-vdW-DF2 put the 7 from the gas 0.56 eV (77%) too low, the 5 splittings on the surface 0.29 eV (31%) too low and the 3 recombinations 0.28 eV (22%) too high. In rev-vdW-DF2, 29 differences between them of over 0.2 eV (0.87 on average) were 58% off, and 86% had the right sign. So rev-vdW-DF2 missed our pass mark (0.2 eV and 25%, with differences under 50% off and 85% right in sign). RPBE met it. Trends between faces are barely tested. No measured case had a halogen, a precursor or a large ligand, or was on Mo or a silicide.", "In all 26 whole reactions that were checked against tabulated enthalpies (of metal halides, carbonyls and RuO₄), all four methods put the way from the gaseous precursor to the film too far uphill, by a mean 1.6 to 1.9 eV a molecule (47% to 57% of the mean size). Their spread doesn't show this error, and how it's shared among the steps is unknown.", "That check is of clean faces. Among spectators only two values were checked, water's binding among O on Ru and CO's barrier to burning among O on Rh (with 0.44 of a layer, against the measured 0.5), and the mean absolute error was 0.18 eV (20% of the mean size) in rev-vdW-DF2, 0.33 (37%) in r²SCAN+rVV10, 0.18 (21%) in optB88-vdW and 0.27 (30%) in RPBE. These are too few for a pass.", "A lower arrangement may exist. A fragment that is no step's reactant has seldom had such a start.", "Of 161 random states and tops on covered faces, a search twice as long from another seed found one lower by over 0.1 eV for 29 (18%), by 1.12 eV at most, and only a higher one for 25. It found one for 1 of the 2 that had none.", "In 14 random cases with no spin in the narrower cells, VASP's r²SCAN+rVV10 gave the saddles' heights over their two ends within 0.008 eV of this program's on average (1.0% of their mean size), and 0.04 eV at worst."], "outcome": "The top is a saddle that was converged on DFT's forces, with a negative curvature along its mode. DFT relaxations from its two sides gave the structures before and after it. Those could stop at 0.05 eV/Å, so either may be a shelf and no true minimum.", "top_above_the_reactants_eV": {"covered": {"rev-vdW-DF2": 0.37, "r²SCAN+rVV10": 0.34, "optB88-vdW": 0.36, "RPBE": 0.38, "range": "0.04 eV, 11% of their mean size (0.03 eV without RPBE)"}, "clean": {"rev-vdW-DF2": 0.51, "r²SCAN+rVV10": 0.48, "optB88-vdW": 0.44, "RPBE": 0.35}}, "top_above_the_free_molecule_eV": {"covered": {"rev-vdW-DF2": -5.68, "r²SCAN+rVV10": -6.46, "optB88-vdW": -5.48, "RPBE": -3.35, "range": "3.11 eV, 59% of their mean size (0.98 eV without RPBE)", "signs": "agree"}, "clean": {"rev-vdW-DF2": -2.65, "r²SCAN+rVV10": -2.89, "optB88-vdW": -2.65, "RPBE": -0.83}}, "rise_of_the_top_from_the_clean_face_eV": {"rev-vdW-DF2": -3.04, "r²SCAN+rVV10": -3.57, "optB88-vdW": -2.82, "RPBE": -2.53, "range": "1.04 eV, 35% of their mean size (0.75 eV without RPBE)", "signs": "agree"}, "rates": {"about": "By transition-state theory, at kT/h over the highest in free energy of the top and the two sides, with no tunnelling, diffusion or count of equivalent paths. Where two fragments meet, a constant is per site, and is to be multiplied by both coverages. The adsorbate's atoms vibrate harmonically on a rigid slab, with imaginary modes and those under 50 cm⁻¹ raised to that, which understates the entropy of what is loosely bound. They leave out the layer's own vibrations and the entropy of its arrangements. The products apart have no energy here, so no rise to them is counted.", "°C": [200, 300, 400], "forward": {"rev-vdW-DF2_zero_point_change_to_the_top_eV": -0.02, "rev-vdW-DF2_prefactor_over_the_top_at_300_°C_per_s": "2.7e+12", "log10_rate_constant_per_s": {"rev-vdW-DF2": [8.7, 9.4, 9.8], "r²SCAN+rVV10": [9.0, 9.6, 10.1], "optB88-vdW": [8.8, 9.5, 9.9], "RPBE": [8.6, 9.3, 9.8], "range": [0.4, 0.3, 0.3], "range_without_RPBE": [0.3, 0.2, 0.3]}}, "from_the_gas": {"about": "Of an ideal gas that is trapped at every collision, and then either leaves or takes this step, on 15 sites a nm².", "collisions_per_site_and_s_at_10_Pa": [5000.0, 4600.0, 4200.0], "log10_chance_per_collision": {"rev-vdW-DF2": [0.0, 0.0, 0.0], "r²SCAN+rVV10": [0.0, 0.0, 0.0], "optB88-vdW": [0.0, 0.0, 0.0], "RPBE": [0.0, 0.0, 0.0], "range": [0.0, 0.0, 0.0], "range_without_RPBE": [0.0, 0.0, 0.0]}}}, "in_rev-vdW-DF2": {"apart": {"RuCl2(CO)3*": "Ru to 4 Ru; C to 2 Ru; O to 1 Ru (×2); C to 3 Ru; Cl to 1 Ru; Cl to 2 Ru"}, "along_the_path": {"before": {"eV_against_the_top_on_the_structures_mesh": -0.32, "parting_Ru1–C2_Å": 2.01, "bonded": "Ru to 4 Ru; C to 3 Ru; O to 1 Ru (×2); C to 2 Ru; Cl to 1 Ru; Cl to 2 Ru"}, "top": {"eV_against_the_top_on_the_structures_mesh": 0.0, "parting_Ru1–C2_Å": 2.66, "bonded": "Ru to 4 Ru; C to 3 Ru; O to 1 Ru (×2); C to 2 Ru; Cl to 1 Ru; Cl to 2 Ru"}, "after": {"eV_against_the_top_on_the_structures_mesh": -0.26, "parting_Ru1–C2_Å": 3.36, "bonded": "Ru to 4 Ru; C to 3 Ru; O to 1 Ru (×2); C to 2 Ru; Cl to 1 Ru; Cl to 2 Ru"}}, "at_the_top": {"bonds_to_the_slab_Å": {"Ru1–Ru(l)": [2.69, 2.73, 2.75, 2.9], "C2–Ru(l)": [1.98, 2.11, 2.23], "O3–Ru(l)": [2.07], "C6–Ru(l)": [2.02, 2.24], "O7–Ru(l)": [2.1], "Cl8–Ru(l)": [2.32], "Cl9–Ru(l)": [2.4, 2.42]}, "own_bonds_Å": {"C2–O3": 1.27, "Ru1–C4": 1.9, "C4–O5": 1.15, "Ru1–C6": 1.97, "C6–O7": 1.25, "Ru1–Cl8": 2.52, "Ru1–Cl9": 2.58}, "bader_charge_e": -1.63, "bader_charges_e": {"Ru1": 0.62, "C2": 0.3, "O3": -1.02, "C4": 0.95, "O5": -1.08, "C6": 0.45, "O7": -1.03, "Cl8": -0.4, "Cl9": -0.41}, "work_function_eV": {"the_layer_alone": 5.37, "with_it": 5.57}, "wavenumbers_cm-1": "178i 48 59 82 99 111 126 148 161 176 195 215 239 249 330 340 347 366 396 418 438 450 466 573 1332 1413 1996", "structure_Å": "Ru1 0.00 0.00 4.17; C2 -0.60 2.49 3.44; O3 -0.31 3.34 4.34; C4 -0.24 0.53 5.98; O5 -0.40 0.86 7.07; C6 -1.94 -0.23 3.97; O7 -2.87 -0.88 4.51; Cl8 0.16 -2.48 4.60; Cl9 2.57 0.28 4.25; Ru(l) 1.76 -0.77 2.23; Ru(l) -0.82 -1.03 1.83; Ru(l) -1.86 1.24 2.58; Ru(l) 0.70 1.73 1.96; Ru(l) 0.30 4.36 2.65; Ru(l) -3.42 -1.03 2.49; Ru(l) -0.13 -3.57 2.57; Ru(l) 3.27 1.45 2.28"}}, "doubts": ["Some of these results are doubtful; see the notes after them."], "notes_on_the_results": {"doubts": ["RuCl2(CO)3* had the program's warning on its electronic state: changed order, unconfirmed state.", "In rev-vdW-DF2 3 of 5 starts of RuCl2(CO)3* didn't stay as they were. The lowest of those became RuCl(CO)3* + Cl*, 0.10 eV below the given state, which may be short-lived.", "On PET-MAD 52 of 112 starts of RuCl2(CO)3* broke up, so it may split as it lands. Its state is only the lowest that stayed whole.", "The top moves an atom of the slab or the layer by 0.81 Å, so it doesn't simply lie on the face as that was cut.", "The top had the program's warning on its electronic state: changed order, unconfirmed state.", "The layer alone has a moment in r²SCAN+rVV10 that differs from rev-vdW-DF2's by over 2 μB, so that energy may include the slab's own magnetism.", "The layer alone had the program's warning on its electronic state: lower energy magnetic state, saddle point, unconfirmed state."]}, "run_times": ["a search for a fragment's layers with the learned potential PET-MAD (84 atoms): 1,444 s on 16 vCPUs (AMD EPYC).", "anneals by molecular dynamics, and relaxations with a learned potential, and not DFT (80 atoms): 125 s on one shared H100.", "relaxations with a learned potential, and not DFT (80 atoms): 1 s on one shared H100.", "rev-vdW-DF2 relaxation of a slab in our DFT code, 5 runs (80 atoms): 147 to 271 s each on 16 vCPUs (AMD EPYC, Intel Xeon).", "rev-vdW-DF2 single point on a slab in our DFT code, with a search for lower electronic states, 4 runs (80 to 89 atoms): 50 to 447 s each on 16 vCPUs (AMD EPYC, Intel Xeon).", "a search for a fragment's poses with the learned potential PET-MAD (89 atoms): 1,447 s on 16 vCPUs (AMD EPYC).", "a search for a step's saddles with the learned potential PET-MAD (89 atoms): 1,269 s on 16 vCPUs (Intel Xeon).", "rev-vdW-DF2 search for a saddle and its ends in our DFT code, with the learned potential PET-MAD choosing the steps (89 atoms): 1,692 s on 16 vCPUs (AMD EPYC).", "r²SCAN+rVV10 single point on a slab in our DFT code, with a search for lower electronic states, 4 runs (80 to 89 atoms): 140 to 5,255 s each on 16 vCPUs (AMD EPYC, Intel Xeon).", "optB88-vdW single point on a slab in our DFT code, with a search for lower electronic states, 2 runs (80 to 89 atoms): 60 to 67 s each on 16 vCPUs (AMD EPYC).", "RPBE single point on a slab in our DFT code, with a search for lower electronic states, 2 runs (80 to 89 atoms): 41 to 57 s each on 16 vCPUs (AMD EPYC, Intel Xeon).", "rev-vdW-DF2 force constants of an adsorbate by finite differences in our DFT code, 2 runs (89 atoms): 649 to 675 s each on 16 vCPUs (AMD EPYC, Intel Xeon)."]}